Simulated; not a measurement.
{"formula": "Y2Ti4O11", "space_group": "C2/c", "property": "relaxed structure and formation energy", "method": {"name": "r²SCAN", "program": "dft", "known_error": "On oxides and halides in our tests, it missed measured formation enthalpies by 0.07 eV per atom and volumes by 1% on average. Its competing phases and elements may have used any of our builds. Put on one zero, their energies agreed within 0.13 meV per atom in nine of ten, but about one magnetic run in fifty ended in another state."}, "notes": ["A learned potential took the relaxation's first steps, and DFT finished it. No distortion of lower symmetry was looked for, except any that an order of spins or orbitals brings, so the crystal may be unstable against one.", "The hull is built from a list of measured and predicted phases of these elements, in the same method. Most of those were relaxed by a learned potential and then loosely by DFT, which in a few left the potential's cell as it was.", "In our tests the cohesive energies of 22 transition metals missed by 0.4 eV per atom on average, and a compound carries its elements' errors in proportion.", "A label such as Ti1 counts that element's sites, in the structure's order.", "The formation energy is relative to hcp Y (ferromagnetic in r²SCAN, unlike the real metal; the moments lower that metal by about 40 meV per Y atom), ω-Ti (lower in r²SCAN than its usual form) and O₂ molecules.", "Our list of phases has no other structure of this formula, so none was compared.", "In a wide-gap oxide of Ti, V, Nb, Ta, Mo or W, the gap in r²SCAN is typically 0 to 15% below the measured edge of absorption, by our tests."], "values": {"formation_energy_eV_per_atom": -3.535, "energy_above_hull_meV_per_atom": 3, "cohesive_energy_eV_per_atom": 6.96, "band_gap_eV": 3.65, "gap_is_direct": true, "least_direct_gap_eV": 3.65, "density_g_per_cm3": 4.57, "volume_Å3_per_atom": 11.65, "magnetic_order": "none", "dimensions_of_bonding": 3, "is_polar": false, "nearest_neighbours_Å": {"Ti–O": 1.75, "Y–O": 2.25}, "neighbours": {"Y": "8 O at 2.25 to 2.67 Å", "Ti1": "6 O at 1.89 to 2.09 Å [TiO₆ octahedron, uneven bonds, angles 78 to 104°]", "Ti2": "6 O (5 at 1.75 to 2.05 and 1 at 2.45 Å) [TiO₆ octahedron, uneven bonds, angles 75 to 107°]", "O1": "4 Ti (2 at 2.05 and 2 at 2.09 Å)", "O2": "3 Ti (1 at 1.92, 1 at 1.99 and 1 at 2.45 Å, the nearest two 146° apart) and 1 Y at 2.55 Å", "O3": "2 Ti at 1.89 and 1.90 Å (98° apart) and 1 Y at 2.33 Å", "O4 and O5": "2 Ti at 1.86 to 2.05 Å (105 to 107° apart) and 2 Y (1 at 2.25 to 2.27 and 1 at 2.58 to 2.67 Å)", "O6": "1 Ti at 1.75 Å and 2 Y at 2.31 and 2.35 Å"}, "shortest_distances_of_other_pairs_Å": {"Ti–Ti": 2.86, "Y–Ti": 3.24, "Y–Y": 3.96}, "lowest_mixture_of_other_formulas": [{"formula": "Y2Ti2O7", "space_group": "P2_1", "share_of_atoms": 0.647, "formation_energy_eV_per_atom": -3.655, "structure_is_by_analogy": true}, {"formula": "TiO2", "space_group": "I4_1/amd", "share_of_atoms": 0.353, "formation_energy_eV_per_atom": -3.326, "structure_is_from": "the Materials Project"}], "energy_above_that_mixture_meV_per_atom": 3}, "structure": {"cell": {"a": 13.288, "b": 5.041, "c": 12.508, "beta": 109}, "sites": [["Y", "8f", 0.197, 0.0093, 0.095], ["Ti", "8f", 0.0308, 0.4486, 0.9027], ["Ti", "8f", 0.1134, 0.0583, 0.3104], ["O", "4e", 0, 0.3473, 0.25], ["O", "8f", 0.0467, 0.1384, 0.6664], ["O", "8f", 0.0698, 0.3452, 0.0568], ["O", "8f", 0.1398, 0.2682, 0.4442], ["O", "8f", 0.1621, 0.2381, 0.9018], ["O", "8f", 0.2223, 0.1817, 0.2762]], "relaxed_in": "r²SCAN", "before_relaxation": {"source": "a guess, made by putting other elements into another crystal's structure, and relaxing or resizing it with learned potentials", "space_group": "C2/c", "cell": {"a": 13.341, "b": 5.032, "c": 12.529, "beta": 109}, "sites": [["Y", "8f", 0.1951, 0.0103, 0.0972], ["Ti", "8f", 0.0308, 0.4525, 0.9025], ["Ti", "8f", 0.1124, 0.053, 0.3122], ["O", "4e", 0, 0.3444, 0.25], ["O", "8f", 0.0457, 0.1395, 0.6666], ["O", "8f", 0.0705, 0.3467, 0.0566], ["O", "8f", 0.1372, 0.2585, 0.4459], ["O", "8f", 0.1621, 0.2481, 0.9003], ["O", "8f", 0.2212, 0.178, 0.2781]]}}, "notes_on_the_results": {"notes": ["Through its 8 O, Y shares edges with 2 Y and 5 Ti, and corners with 2 Y and 5 Ti. Through its 6 O, Ti1 shares edges with 2 Y and 3 Ti, and corners with 3 Y and 3 Ti (Ti–O–Ti 121 to 146°). Through its 6 O, Ti2 shares a face with 1 Ti, edges with 3 Y and 2 Ti, and corners with 2 Y and 2 Ti (Ti–O–Ti 126 to 146°).", "The Y₂Ti₂O₇ in the mixture lies 9 meV per atom below a measured form, which is in space group Fd-3m (COD 4030878).", "The TiO₂ in the mixture lies 14 meV per atom below its usual form, which is in space group P4_2/mnm (COD 9001681).", "The relaxed crystal is itself among the listed phases, one built by analogy with a form of Nd₂Ti₄O₁₁.", "No moments survive from a start with parallel spins.", "The band gap is direct, at the zone-boundary point k = (1, 0, 0). Here k is in the reciprocal axes of the conventional cell."]}, "run_times": {"relaxation_and_ground_state": ["The learned potential PET-MAD, first guess at the structure, which DFT may not use (34 atoms): 15 s on 4 vCPUs (AMD EPYC).", "r²SCAN single point, 2 runs (34 atoms): 9 s (30 k-points, spin-polarised) and 13 s (120 k-points) on 16 vCPUs (AMD EPYC).", "r²SCAN relaxation (34 atoms, 30 k-points, 5 steps): 10 s on 16 vCPUs (AMD EPYC).", "r²SCAN single point with band energies, 2 runs (34 atoms, 30 k-points): 8 s (bands at 13 k-points) and 10 s (bands at 61 k-points) on 16 vCPUs (AMD EPYC).", "Together these used 14 vCPU-minutes."]}}